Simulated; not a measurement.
{"property": "formation energy of a vacancy, by several methods", "host": "SrCl2", "host_structure": "fluorite-type", "defect": "neutral vacancy of Cl", "charge": 0, "unpaired_electrons": 1, "definition": "The energy to take one atom of Cl out of the crystal and into half a free Cl₂ molecule, which each method calculates in a box of 11 Å at Γ, with no empirical correction. The vacancy was relaxed from one slightly shaken start, and no other form or spin was sought. The neutral state needn't be the stable one.", "in_every_method": "The structures are r²SCAN's, in fixed supercells on the host's r²SCAN lattice, and the other methods' values are at those. A method shares the doubts of those that it builds on. There is no zero-point, thermal or spin–orbit term, and the two functionals have no added dispersion term. The number of unpaired electrons is held.", "check_against_measurements": "The measured energies are few and unsure, and were converted to these references. Those of O vacancies are in MgO, SrO, BaO, Cu₂O and ThO₂, where ThO₂'s is of an ionised vacancy, and the methods agree far better with each other than with MgO's, BaO's and ThO₂'s. Those of F centres are in CsCl, CsBr and CsI.", "methods": [{"method": "r²SCAN", "program": "dft", "how": "Plane-wave PAW DFT at 520 eV, in 324 sites. The structures were relaxed with Γ alone, and the value is from single points with one mean-value k-point.", "known_error": "It missed 5 measured O vacancies by 0.98 eV on average (at worst 1.89 too low), and 3 F centres by 0.27.", "formation_energy_eV": 4.85}, {"method": "HSE06", "program": "dft", "how": "r²SCAN's value, plus the change from r²SCAN to HSE06 in self-consistent single points, in 96 sites at 520 eV with one mean-value k-point.", "known_error": "It missed 5 measured O vacancies by 1.25 eV on average (at worst 2.31 too low), and 3 F centres by 0.53.", "formation_energy_eV": 4.61}, {"method": "RPA+ on r²SCAN's orbitals", "program": "dft", "how": "r²SCAN's value, plus the change from r²SCAN to exact exchange with random-phase correlation and a local short-range correction, evaluated once on r²SCAN's orbitals. That is for the whole cell of 96 sites at 500 eV, without the cores' correlation, at the one k-point (½, ½, 0).", "known_error": "It missed 5 measured O vacancies by 0.90 eV on average (at worst 1.82 too low), and 3 F centres by 0.13.", "formation_energy_eV": 4.99, "each_run_with_its_scf": ["39.3 minutes on 32 vCPUs, with 31 GiB", "66.8 minutes on 32 vCPUs, with 41 GiB", "0.3 minutes on 32 vCPUs, with 3 GiB"]}, {"method": "RPA+ on HSE06's orbitals", "program": "dft", "how": "HSE06's value, plus the change from HSE06 to exact exchange with random-phase correlation and a local short-range correction, evaluated once on HSE06's orbitals. That is for the whole cell of 96 sites at 500 eV, without the cores' correlation, at the one k-point (½, ½, 0).", "known_error": "It missed 5 measured O vacancies by 0.86 eV on average (at worst 1.76 too low), and 3 F centres by 0.12.", "formation_energy_eV": 5.0, "each_run_with_its_scf": ["52.7 minutes on 32 vCPUs, with 38 GiB", "118.0 minutes on 60 vCPUs, with 53 GiB", "0.4 minutes on 32 vCPUs, with 3 GiB"]}, {"method": "CCSD(T) embedded in RPA+", "program": "dft", "how": "The value in RPA+ on HSE06's orbitals, plus the change when coupled cluster with singles, doubles and perturbative triples replaces it for 40 electrons on and around 1 Cl and 4 Sr in the perfect crystal, and for the same region with its defect, in the same cell and at the same k-point. It keeps about 8 to 11 virtual natural orbitals for each occupied one, with an MP2 correction for more. The rest of the crystal stays in RPA+. The molecule is wholly in CCSD(T).", "known_error": "It missed 5 measured O vacancies by 0.84 eV on average (at worst 1.71 too low), and 3 F centres by 0.05. More virtual orbitals raised MgO's by 0.03 eV, but a Schottky pair's in NaCl by 0.27. No larger region was tried, and it could move a value by tenths of an eV.", "formation_energy_eV": 5.1, "each_run_with_its_scf_and_rpa": ["112.8 minutes on 32 vCPUs, with 40 GiB", "201.7 minutes on 60 vCPUs, with 53 GiB", "0.4 minutes on 32 vCPUs, with 3 GiB", "2.0 minutes on 32 vCPUs, with 6 GiB"]}], "warnings_in_those_runs": {"correlation_precision": "With these settings, the correlated method runs partly below double precision."}, "structures": {"about": "r²SCAN's places in the smaller cell, in Å, of the atoms near the change, in the perfect crystal and then with each defect. A star marks CCSD(T)'s region.", "unit_cell_ang": [[6.994, 0.0, 0.0], [0.0, 6.994, 0.0], [0.0, 0.0, 6.994]], "supercell_ang": [[13.989, 0.0, 0.0], [0.0, 13.989, 0.0], [0.0, 0.0, 13.989]], "atoms": ["Cl* 0.00 0.00 0.00 → absent", "Sr* -1.75 1.75 1.75 → -1.74 1.74 1.73", "Sr* 1.75 -1.75 1.75 → 1.74 -1.74 1.74", "Sr* -1.75 -1.75 -1.75 → -1.74 -1.74 -1.74", "Sr* 1.75 1.75 -1.75 → 1.74 1.74 -1.74"]}, "run_times": ["r²SCAN relaxation of the crystal, in the DFT code (12 atoms): 18 s on 16 vCPUs (AMD EPYC).", "r²SCAN relaxation, in the DFT code, 3 runs (2 to 323 atoms): 9 to 332 s each on 16 vCPUs (AMD EPYC).", "r²SCAN single point, in the DFT code, 5 runs (2 to 324 atoms): 7 to 432 s each on 16 vCPUs (AMD EPYC).", "r²SCAN single point, in the DFT code (323 atoms): 204 s on 60 vCPUs (Intel Xeon).", "HSE06 single point, in the DFT code, 3 runs (2 to 96 atoms): 8 to 266 s each on 16 vCPUs (AMD EPYC).", "RPA+ single point on r²SCAN's orbitals, in the DFT code, 2 runs (95 to 96 atoms): 2,358 to 4,011 s each on 32 vCPUs (AMD EPYC).", "RPA+ single point, in the DFT code, 2 runs (2 atoms): 18 to 24 s each on 32 vCPUs (Intel Xeon).", "RPA+ single point on HSE06's orbitals, in the DFT code (96 atoms): 3,162 s on 32 vCPUs (AMD EPYC).", "RPA+ single point on HSE06's orbitals, in the DFT code, with no result (95 atoms): 2,068 s on 32 vCPUs (AMD EPYC).", "RPA+ single point on HSE06's orbitals, in the DFT code (95 atoms): 7,079 s on 60 vCPUs (Intel Xeon).", "CCSD(T) within RPA+ single point on HSE06's orbitals, in the DFT code (96 atoms): 6,769 s on 32 vCPUs (AMD EPYC).", "CCSD(T) within RPA+ single point on HSE06's orbitals, in the DFT code, with no result (95 atoms): 1,988 s on 32 vCPUs (AMD EPYC).", "CCSD(T) within RPA+ single point on HSE06's orbitals, in the DFT code (95 atoms): 12,101 s on 60 vCPUs (Intel Xeon).", "CCSD(T) within RPA+ single point, in the DFT code (2 atoms): 122 s on 32 vCPUs (Intel Xeon)."]}